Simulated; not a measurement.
{"formula": "Ca2NiSi2", "space_group": "C2/m", "property": "electric field gradients and quadrupole couplings", "method": {"name": "r²SCAN", "program": "our DFT code", "known_error": "In our tests on 74 crystals, 83 quadrupole couplings of various elements lay typically 10% from the measured ones, and within 25% four times in five, though small ones can be far off."}, "notes": ["The gradients are for atoms at rest. Vzz is the tensor's principal value of largest size. A coupling is the size of eQVzz/h, for the isotope's tabulated quadrupole moment Q (Stone, IAEA, INDC(NDS)-0833, 2021). A site's number counts its element's sites in the structure's order.", "The gradient at Ni is less sure than the known error says. In our repeats of gradients over 0.3 × 10²¹ V/m² that passed our other checks, our DFT code's and VASP's sizes differed by over a quarter at 17 of 48 sites of Ni and 12 of 44 of Ir, against 4% of all others."], "caution": "Some of these results are doubtful; see the notes after them.", "values": {"sites": {"Ca1": {"Vzz_1e21_V_per_m2": -1.29, "asymmetry": 0.8, "Vzz_axis": "towards a neighbouring Ni", "isotope": "43Ca", "quadrupole_coupling_size_MHz": 1.27, "highest_NQR_line_MHz": 0.253}, "Ca2": {"Vzz_1e21_V_per_m2": -1.07, "asymmetry": 0.17, "Vzz_axis": "towards a neighbouring Si", "isotope": "43Ca", "quadrupole_coupling_size_MHz": 1.06, "highest_NQR_line_MHz": 0.226}, "Ni": {"Vzz_1e21_V_per_m2": 1.28, "asymmetry": 0.06, "isotope": "61Ni", "quadrupole_coupling_size_MHz": 5.01, "highest_NQR_line_MHz": 2.51}, "Si1": {"Vzz_1e21_V_per_m2": 4.3, "asymmetry": 0.25}, "Si2": {"Vzz_1e21_V_per_m2": 1.95, "asymmetry": 0.17}}}, "structure": {"cell": {"a": 10.823, "b": 4.143, "c": 10.181, "beta": 118.26}, "sites": [["Ca", "4i", -0.003, 0, 0.3333], ["Ca", "4i", 0.1902, 0, 0.1078], ["Ni", "4i", 0.2859, 0, 0.6534], ["Si", "4i", 0.314, 0, 0.4378], ["Si", "4i", 0.4964, 0, 0.1182]], "relaxed_in": "r²SCAN", "starting_structure": "a guess, made by putting other elements into a structure that a learned potential had relaxed, and scaling its cell"}, "ground_state": {"method": "r²SCAN", "program": "our DFT code", "energy_above_hull_meV_per_atom": 62, "magnetic_order": "none"}, "notes_on_the_results": {"notes": ["At Ni, Si1 and Si2, a coarser mesh of k-points may change the gradient by up to a quarter, or by 0.04 × 10²¹ V/m² where it is small.", "Where the asymmetry is near 1, Vzz's sign and axis say little."]}, "run_times": {"this_property": ["Our DFT code, r²SCAN single point with electric field gradients, 2 runs (10 atoms): 18 s (900 k-points) and 30 s (2,160 k-points) on 16 vCPUs (AMD EPYC)."]}}